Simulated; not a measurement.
{"fragment": "CH3O", "formula": "CH3O", "face": "Mo(321)", "about": "Part of a network of reactions for the thermal atomic layer deposition of Mo on itself. The slab was cut from the crystal at rev-vdW-DF2's lattice (a = 3.149 Å), and is 8.2 Å thick, with its lowest 45% of atoms held. It has narrow (110) terraces, between close-packed steps. In rev-vdW-DF2's tests of this slab with Cl, CO and an adatom, a finer k-mesh than the energies' moved an energy of adsorption by up to 0.02 eV (0.9%), a wider cell (where the site was the same) by 0.010 eV (0.5%), and more held layers by 0.007 eV (0.4%), where the percentages are of those energies' mean size.", "method": "Plane-wave PAW DFT. rev-vdW-DF2 made the structures and vibrations, from starts that learned potentials proposed, and r²SCAN+rVV10, optB88-vdW and RPBE are single points on those structures. optB88-vdW is close kin to rev-vdW-DF2, so their agreement shows little, and RPBE has no dispersion, so it binds large fragments too weakly. A star marks what is adsorbed. Each fragment is alone in its cell on a clean face, where a film that grows is crowded and rough. Energies are electronic, with no zero-point energy unless they say so. The slab is Mo66, with its lowest 30 atoms held, in a cell of 1.11 nm² by 25 Å, with a dipole correction. Its k-mesh is 2×2 shifted for structures and 3×3 for energies, which are extrapolated from a Gaussian smearing of 0.2 eV. Each energy had a search for lower electronic states. rev-vdW-DF2's also tested for a magnet, and the other methods have spin only where it found one. Free molecules and solids were relaxed in rev-vdW-DF2 too, in cells and meshes of their own, and each method has one cutoff for them and the slab. Atoms count as bonded within 1.22 times the sum of their covalent radii plus 0.1 Å, and hollows of different stacking aren't told apart. Wavenumbers are with the slab held still, so by the reduced mass the stretch of a bond to one of its atoms is too low, by up to about half where that atom is much the lighter.", "search": "The learned potential PET-MAD relaxed 40 starts, which were made by docking it at random sites. It then tried 16 changes to the lowest. Another learned potential relaxed 96 more starts. DFT relaxed 5 of the proposed structures.", "known_errors": ["Against 9 binding energies of H, O and small molecules on Ru, Rh and Ir, derived from measurements, the mean absolute error was 0.33 eV (29% of the mean size) in rev-vdW-DF2, 0.49 (43%) in r²SCAN+rVV10, 0.33 (29%) in optB88-vdW and 0.29 (25%) in RPBE. In rev-vdW-DF2, all of them were too strong. RPBE's error is mostly that of NH₃ and two alkanes, which it binds too weakly or not at all. In rev-vdW-DF2, 7 differences between them of over 0.2 eV (0.61 on average) were 25% off, and 100% had the right sign. So rev-vdW-DF2 missed our pass mark (0.2 eV and 25%, with differences under 50% off and 85% right in sign). Trends between faces are barely tested. No measured case had a halogen, a precursor or a large ligand, or was on Mo or a compound.", "A random 75 early fragments were searched again, about three times as hard and from another seed. In rev-vdW-DF2 that found a state over 0.1 eV lower (3% of a mean formation energy) in 6 of them, by at most 0.8 eV. The larger ones among them had had about 50 to 65 starts on PET-MAD, where later ones have 112."], "first_starts_that_became_something_else_on_PET-MAD": {"HCHO* + H*": 1}, "formation_energy_eV": {"reaction": "CH4(g) + H2O(g) → CH3O* + 1.5 H2(g)", "rev-vdW-DF2": -0.82, "r²SCAN+rVV10": -0.89, "optB88-vdW": -0.92, "RPBE": -0.17, "range": "0.75 eV, 107% of their mean size (0.10 eV without RPBE)", "signs": "agree"}, "in_rev-vdW-DF2": {"bonded": "O to 2 Mo", "bonds_to_the_slab_Å": {"O5–Mo(s)": [2.08, 2.08]}, "own_bonds_Å": {"C1–H2": 1.1, "C1–H3": 1.1, "C1–H4": 1.1, "C1–O5": 1.44}, "bader_charge_e": -0.6, "bader_charges_e": {"C1": 0.47, "H2": 0.02, "H3": 0.02, "H4": 0.02, "O5": -1.13}, "work_function_eV": {"clean": 4.45, "with_it": 4.15}, "d_band_centre_of_the_bonded_atoms_when_clean_eV": -0.15, "largest_move_of_a_slab_atom_Å": 0.12, "wavenumbers_cm-1": "68 96 123 175 335 366 986 1121 1140 1412 1431 1434 2910 2983 3005", "poses_and_their_eV_above_it_on_the_structures_mesh": [["O to 2 Mo", 0.0], ["O to 2 Mo", 0.04], ["O to 3 Mo", 0.33]], "structure_Å": "C1 0.00 0.00 2.64; H2 -0.72 0.62 3.18; H3 0.78 0.64 2.20; H4 0.46 -0.73 3.33; O5 -0.69 -0.72 1.60; Mo(s) -1.93 0.04 0.11; Mo(s) 0.09 -1.89 0.06"}, "run_times": ["a search for a fragment's poses with the learned potential PET-MAD (71 atoms): 129 s on 16 vCPUs (Intel Xeon).", "relaxations with a learned potential, and not DFT (71 atoms): 12 s on one shared H100.", "rev-vdW-DF2 relaxation of a slab, 6 runs (66 to 71 atoms): 29 to 217 s each on 16 vCPUs (AMD EPYC).", "rev-vdW-DF2 single point on a slab, with a search for lower electronic states, 3 runs (66 to 71 atoms): 16 to 451 s each on 16 vCPUs (AMD EPYC, Intel Xeon).", "r²SCAN+rVV10 single point on a slab, with a search for lower electronic states, 2 runs (66 to 71 atoms): 117 to 308 s each on 16 vCPUs (AMD EPYC, Intel Xeon).", "optB88-vdW single point on a slab, with a search for lower electronic states, 2 runs (66 to 71 atoms): 36 to 59 s each on 16 vCPUs (AMD EPYC).", "RPBE single point on a slab, with a search for lower electronic states, 2 runs (66 to 71 atoms): 34 to 127 s each on 16 vCPUs (AMD EPYC, Intel Xeon).", "rev-vdW-DF2 force constants of an adsorbate by finite differences in the DFT code (71 atoms): 927 s on 16 vCPUs (Intel Xeon)."]}